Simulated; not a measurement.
{"series": "Ru(CH3)Cp(CO)2* → Ru(CH2)Cp(CO)2* + H* (Cp is cyclopentadienyl, C5H5) on Ru(0001)", "what_changes": "the layer that covers the face", "about": "These values are gathered from the members' own records, and the series may have further members that aren't given here. A pair of members is compared in the methods that have both. The methods disagree on it if two put it in opposite orders, each by more than any stated margin, and it's otherwise too close to tell if one is within that margin. Signs are counted likewise. A percentage is null where the mean size is within the margin. Agreement between methods doesn't show that they're right.", "quantities": [{"quantity": "the top above the free molecule, in eV", "methods_and_checks": ["Plane-wave PAW DFT. rev-vdW-DF2 made the structures and vibrations, from starts that learned potentials proposed, and r²SCAN+rVV10, optB88-vdW and RPBE are single points on those structures. optB88-vdW is close kin to rev-vdW-DF2, so their agreement shows little. RPBE has no dispersion, so it binds large fragments too weakly, to the slab and to each other. A star marks what is adsorbed. Energies are electronic, with no zero-point energy unless they say so. PET-MAD ran with D3 dispersion. A covered cell keeps its whole layer, and no barrier to getting through that is counted. Against 15 barriers of small molecules on Ru, Rh, Ir and NiAl, derived from measurements (three are those of functionals that match molecular beams, one of them RPBE), the mean absolute error was 0.41 eV (46% of the mean size) in rev-vdW-DF2, 0.50 (55%) in r²SCAN+rVV10, 0.35 (39%) in optB88-vdW and 0.16 (18%) in RPBE. On average rev-vdW-DF2 put the 7 from the gas 0.56 eV (77%) too low, the 5 splittings on the surface 0.29 eV (31%) too low and the 3 recombinations 0.28 eV (22%) too high. In rev-vdW-DF2, 29 differences between them of over 0.2 eV (0.87 on average) were 58% off, and 86% had the right sign. So rev-vdW-DF2 missed our pass mark (0.2 eV and 25%, with differences under 50% off and 85% right in sign). RPBE met it. Trends between faces are barely tested. No measured case had a halogen, a precursor or a large ligand, or was on Mo or a silicide. That check is of clean faces. Among spectators only two values were checked, water's binding among O on Ru and CO's barrier to burning among O on Rh (with 0.44 of a layer, against the measured 0.5), and the mean absolute error was 0.18 eV (20% of the mean size) in rev-vdW-DF2, 0.33 (37%) in r²SCAN+rVV10, 0.18 (21%) in optB88-vdW and 0.27 (30%) in RPBE. These are too few for a pass."], "members": [{"member": "none", "rev-vdW-DF2": -2.52, "r²SCAN+rVV10": -3.08, "optB88-vdW": -2.24, "RPBE": -0.02}, {"member": "(Cp)*, 3 in the cell, or 1.9 a nm² (Cp is cyclopentadienyl, C5H5)", "rev-vdW-DF2": -2.31, "r²SCAN+rVV10": -2.82, "optB88-vdW": -2.07, "RPBE": 0.73}, {"member": "CH3*, 10 in the cell, or 6.3 a nm²", "note": "Its own record lists doubts. ", "rev-vdW-DF2": -0.58, "r²SCAN+rVV10": -0.92, "optB88-vdW": -0.71, "RPBE": 2.29}, {"member": "CO*, 12 in the cell, or 7.5 a nm²", "note": "Its own record lists doubts.", "rev-vdW-DF2": -2.18, "r²SCAN+rVV10": -2.6, "optB88-vdW": -1.72, "RPBE": 1.88}, {"member": "NH*, 12 in the cell, or 7.5 a nm²", "note": "Its own record lists doubts. ", "rev-vdW-DF2": -1.15, "r²SCAN+rVV10": -1.74, "optB88-vdW": -0.88, "RPBE": 1.87}, {"member": "H*, 16 in the cell, or 10.1 a nm²", "note": "Its own record lists doubts.", "rev-vdW-DF2": -2.0, "r²SCAN+rVV10": -2.49, "optB88-vdW": -1.72, "RPBE": 0.57}, {"member": "O*, 16 in the cell, or 10.1 a nm²", "note": "Its own record lists doubts.", "rev-vdW-DF2": 0.27, "r²SCAN+rVV10": 0.01, "optB88-vdW": 0.17, "RPBE": 1.9}], "agreement": {"margin": 0.05, "all methods but RPBE": {"on_each_member's_sign": {"agree": 6, "disagree": 0, "too_close_to_tell": 1}, "on_each_pair's_order": {"agree": 20, "disagree": 0, "too_close_to_tell": 1}}, "all methods": {"on_each_member's_sign": {"agree": 0, "disagree": 5, "too_close_to_tell": 2}, "on_each_pair's_order": {"agree": 15, "disagree": 3, "too_close_to_tell": 3}}, "r²SCAN+rVV10 against rev-vdW-DF2": {"on_each_member's_sign": {"agree": 6, "disagree": 0, "too_close_to_tell": 1}, "on_each_pair's_order": {"agree": 21, "disagree": 0}, "mean_difference": -0.453, "mean_absolute_difference_as_percent_of_the_mean_size": 28.8, "mean_absolute_difference_in_changes_between_members_as_percent_of_their_mean_size": 11.8}, "optB88-vdW against rev-vdW-DF2": {"on_each_member's_sign": {"agree": 7, "disagree": 0}, "on_each_pair's_order": {"agree": 20, "disagree": 0, "too_close_to_tell": 1}, "mean_difference": 0.186, "mean_absolute_difference_as_percent_of_the_mean_size": 16.0, "mean_absolute_difference_in_changes_between_members_as_percent_of_their_mean_size": 20.0}, "RPBE against rev-vdW-DF2": {"on_each_member's_sign": {"agree": 1, "disagree": 5, "too_close_to_tell": 1}, "on_each_pair's_order": {"agree": 15, "disagree": 3, "too_close_to_tell": 3}, "mean_difference": 2.81, "mean_absolute_difference_as_percent_of_the_mean_size": 178.8, "mean_absolute_difference_in_changes_between_members_as_percent_of_their_mean_size": 68.6}}}]}